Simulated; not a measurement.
{"formula": "K2O2", "space_group": "Cmce", "property": "relaxed structure and ground state", "method": {"name": "AM05", "program": "VASP 6.6.1", "in_general": "The crystal is relaxed with density functional theory in VASP, a plane-wave PAW code, using AM05, a GGA functional, with spin. DFT starts from a learned potential's guess (PET-MAD or PET-OMat) where that lies near the starting structure, and from the starting structure too where the guess goes far. A few collinear magnetic orders are tried wherever a moment survives, and the relaxation keeps the starting symmetry unless such an order lowers it. All this is at 0 K, for perfectly ordered crystals, without zero-point energy, spin–orbit coupling, a Hubbard U or long-range dispersion forces. VASP gives the energies, forces and stresses, and our own optimiser moves the atoms and the cell, with the stress corrected for the finite cutoff."}, "notes": ["Its formula, as written here, counts as 2 formula units."], "structure": {"cell": {"a": 6.719, "b": 6.983, "c": 6.488}, "sites": [["K", "8e", 0.25, 0.1594, 0.25], ["O", "8f", 0, 0.086, 0.5684]], "relaxed_in": "AM05", "starting_structure": "a measured one from the Crystallography Open Database", "before_relaxation": {"space_group": "Cmce", "cell": {"a": 6.736, "b": 7.001, "c": 6.479}, "sites": [["K", "8e", 0.25, 0.16, 0.25], ["O", "8f", 0, 0.088, 0.566]]}}, "values": {"volume_Å3_per_atom": 19.02, "density_g_per_cm3": 2.4, "band_gap_eV": 2.55, "least_direct_gap_eV": 2.63, "magnetic_order": "none"}, "measured": ["Measured at an unlisted temperature: a = 6.736 Å, b = 7.001 Å and c = 6.479 Å (Wyckoff, Crystal Structures, volume 1, 1963; COD 9008989). The relaxed volume is 0.4% smaller. In the measured cell, the relaxed fractional coordinates put every atom within 0.03 Å of its measured place."], "notes_on_the_results": {"notes": ["Relaxed K₂O₂ (its formula unit is taken as KO): space group Cmce, 8 atoms in the primitive cell, 19.02 Å³ per atom, 2.40 g/cm³", "Neighbours: K has 6 O (2 at 2.67, 2 at 2.71 and 2 at 2.72 Å). O has 1 O at 1.49 Å and 6 K (2 at 2.67, 2 at 2.71 and 2 at 2.72 Å). The shortest K–K distance is 3.36 Å.", "Elemental O couldn't be calculated in AM05, so there is no formation energy.", "Magnetism: no moments survive from a start with parallel spins.", "Band gap (AM05): 2.55 eV, indirect, from the zone-boundary point k = (0, 1, 0) to a point near k = (0, 0.31, 0). The least direct gap is 2.63 eV, at a point near k = (0, 0.33, 0). Here k is in the reciprocal axes of the conventional cell."]}, "run_times": {"this_calculation": ["VASP, AM05 single point, 2 runs (8 atoms): 27 s (32 k-points, spin-polarised, light settings) and 33 s (144 k-points) on 16 vCPUs (AMD EPYC).", "The learned potential PET-OMat, finite-difference Hessian to precondition DFT's relaxation (8 atoms): 11 s on 4 vCPUs (AMD EPYC).", "VASP, AM05 relaxation (8 atoms, 32 k-points, 3 steps): 43 s on 16 vCPUs (Intel Xeon).", "VASP, AM05 single point with band energies (8 atoms, 72 k-points, bands at 104 k-points): 57 s on 16 vCPUs (AMD EPYC).", "Together these used 43 vCPU-minutes."]}}